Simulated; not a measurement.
{"formula": "CsK3Na2Bi2", "space_group": "P3m1", "property": "effective masses", "method": {"name": "r²SCAN+rVV10 without spin–orbit coupling or phonons, as the bare bands' conductivity masses, averaged over each edge's carriers at 300 K", "program": "The DFT code and BoltzTraP2 26.3.1", "known_error": "In our tests on two lead chalcogenides, of whose gaps spin–orbit coupling takes much, masses without it were about four times the measured ones or more."}, "notes": ["A carrier's mass is the harmonic mean over directions.", "The distance to the next band is the least at one k-point, among the states within 0.1 eV of the edge.", "Spin–orbit coupling splits a degenerate valence top, and can make the holes' density-of-states mass lighter.", "The remaining notes are on the crystal's structure and ground state.", "Without spin–orbit coupling, the gap in r²SCAN+rVV10 of a compound of Pb, Bi or Po can be far wider than the real one, as it is in PbTe and Bi₂Te₃.", "With spin–orbit coupling a gap in r²SCAN+rVV10 is usually too narrow, so it needn't be nearer the real one than the gap without."], "caution": "Some of these results are doubtful; see the notes after them.", "structure": {"cell": {"a": 5.724, "c": 11.548}, "sites": [["Cs", "1a", 0, 0, 0], ["K", "1a", 0, 0, 0.3317], ["K", "1b", "1/3", "2/3", 0.497], ["K", "1b", "1/3", "2/3", 0.8176], ["Na", "1c", "2/3", "1/3", 0.1872], ["Na", "1c", "2/3", "1/3", 0.6516], ["Bi", "1a", 0, 0, 0.6552], ["Bi", "1b", "1/3", "2/3", 0.1778]], "relaxed_in": "r²SCAN+rVV10", "starting_structure": "a calculated one from the Open Quantum Materials Database"}, "values": {"electron_mass_mₑ": 0.12, "electron_masses_by_direction_mₑ": {"in the ab plane": 0.11, "along c": 0.16}, "electron_density_of_states_mass_mₑ": 0.11, "effective_density_of_conduction_states_at_300_K_per_cm3": 9.6e+17, "conduction_bottom_at": "Γ", "distance_to_the_next_conduction_band_eV": 1.72, "hole_mass_mₑ": 2.2, "hole_masses_by_direction_mₑ": {"in the ab plane": 1.7, "along c": 5.5}, "hole_density_of_states_mass_mₑ": 3.4, "effective_density_of_valence_states_at_300_K_per_cm3": 1.6e+20, "valence_top_at": "Γ", "distance_to_the_next_valence_band_eV": 0.0}, "ground_state": {"method": "r²SCAN+rVV10", "program": "dft", "energy_above_hull_meV_per_atom": 24, "magnetic_order": "none"}, "notes_on_the_results": {"notes": ["Spin–orbit coupling, which is left out, takes much of HSE06's gap, so the real masses may be far from these, and even several times lighter.", "Two bands meet at the valence top, to within 5 meV.", "With spin–orbit coupling HSE06 leaves little or no gap, so the real crystal may be a semimetal without these band edges."]}, "run_times": {"this_property": ["r²SCAN+rVV10 single point with band energies, 2 runs (8 atoms, 72 k-points): 13 s (bands at 28 k-points) and 16 s (bands at 36 k-points) on 4 vCPUs (AMD EPYC).", "r²SCAN+rVV10 single point with band energies, 4 runs (8 atoms, 72 k-points): from 12 s (bands at 130 k-points) to 21 s (bands at 320 k-points) on 16 vCPUs (AMD EPYC), summing to 60 s.", "BoltzTraP2, band interpolation and Boltzmann transport (8 atoms, 6 bands, 239 irreducible k-points): 13 s on 4 vCPUs (AMD EPYC).", "Together these used 19 vCPU-minutes."]}}